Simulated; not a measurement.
{"formula": "MgV4O10", "space_group": "Pm", "property": "band gap and magnetic moments under pressure", "method": {"name": "r²SCAN+U (U = 1 eV on V), from cells of slightly less and more volume with the shape and atoms relaxed, at 0 K", "program": "dft", "known_error": "In our tests of r²SCAN on nine mostly stiff crystals without moments, the gap's dE/d ln V was on average 1.0 eV from the measured one and its dE/dP 7 meV per GPa, though a soft crystal's error per GPa can be many times that, and those tests say nothing of a magnet's slopes."}, "notes": ["The remaining notes are on the crystal's structure and ground state.", "r²SCAN+U can choose the wrong magnetic order, or give one to a crystal that really has none.", "A U can give moments to a compound with one d electron that really has none, as it does the metal SrVO₃, and VO₂, whose ions really pair."], "caution": "Some of these results are doubtful; see the notes after them.", "values": {"gap_slope_with_pressure_meV_per_GPa": 11.8, "gap_slope_with_log_volume_eV": -0.88, "least_direct_gap_slope_with_log_volume_eV": -0.73, "log_moment_slope_with_log_volume": 0.13, "hydrostatic_bulk_modulus_GPa": 75.1}, "structure": {"cell": {"a": 6.23, "b": 3.655, "c": 7.744, "beta": 91.2}, "sites": [["Mg", "1a", 0, 0, 0], ["V", "1a", 0.1381, 0, 0.3646], ["V", "1a", 0.5628, 0, 0.1705], ["V", "1b", 0.0876, 0.5, 0.6712], ["V", "1b", 0.5373, 0.5, 0.5089], ["O", "1a", 0.0879, 0, 0.6105], ["O", "1a", 0.2874, 0, 0.1353], ["O", "1a", 0.4917, 0, 0.4409], ["O", "1a", 0.6699, 0, 0.9809], ["O", "1a", 0.9048, 0, 0.2538], ["O", "1b", 0.0352, 0.5, 0.8873], ["O", "1b", 0.196, 0.5, 0.4131], ["O", "1b", 0.3989, 0.5, 0.694], ["O", "1b", 0.5856, 0.5, 0.2411], ["O", "1b", 0.7898, 0.5, 0.5773]], "relaxed_in": "r²SCAN+U (U = 1 eV on V)", "starting_structure": "a calculated one from the Materials Project"}, "ground_state": {"method": "r²SCAN+U", "program": "dft", "energy_above_hull_meV_per_atom": 60, "band_gap_eV": 1.14, "magnetic_order": "antiferromagnetic"}, "notes_on_the_results": {"notes": ["With 2% less and more volume (steps of 0.02 in ln V), and the shape and atoms relaxed, in the same magnetic order, the pressure changes by +1.52 and −1.48 GPa, which is a bulk modulus of 75.1 GPa. Each 1% of volume changes a by 0.27%, b by 0.03% and c by 0.69%, and the angles too.", "The r²SCAN+U gap changes by +20 meV when squeezed and by −16 meV when stretched, so dE/d ln V is −0.88 eV and dE/dP is 11.8 meV per GPa.", "The least direct gap changes by +16 meV when squeezed and by −13 meV when stretched, so its dE/d ln V is −0.73 eV and its dE/dP is 9.7 meV per GPa.", "The integral of the spin density's size, which is 0.16 μB per atom, changes by −0.24% when squeezed and by +0.28% when stretched, so d ln m/d ln V is 0.13.", "A slope of under 1 eV in the volume is within the method's error, so even its sign is unsure.", "The remaining notes are on the crystal's structure and ground state.", "Another structure of this formula, one from the Materials Project in space group P-1, lies 40 meV per atom below the crystal."]}, "run_times": {"this_property": ["r²SCAN+U relaxation in a fixed cell, 11 runs (30 atoms, 108 k-points, spin-polarised): from 85 s (4 steps) to 4.6 min (7 steps) on 16 vCPUs, summing to 27 min.", "r²SCAN+U single point with band energies, 3 runs (30 atoms, 108 k-points, spin-polarised): from 81 s (bands at 49 k-points) to 2.3 min (bands at 45 k-points) on 16 vCPUs (Intel Xeon), summing to 5.8 min.", "Together these used 8.8 vCPU-hours."]}}